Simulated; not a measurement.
{"formula": "Zr2Zn", "space_group": "I4/mmm", "property": "relaxed structure and formation energy", "method": {"name": "r²SCAN", "program": "dft", "known_error": "On alloys and other crystals with few anions or none in our tests, it missed measured formation enthalpies by 0.05 eV per atom and volumes by 1.5% on average."}, "notes": ["A learned potential took the relaxation's first steps, and DFT finished it. No distortion of lower symmetry was looked for, except any that an order of spins or orbitals brings, so the crystal may be unstable against one.", "The hull is built from a list of measured and predicted phases of these elements, in the same method. Most of those were relaxed by a learned potential and then loosely by DFT, which in a few left the potential's cell as it was.", "In our tests the cohesive energies of 22 transition metals missed by 0.4 eV per atom on average, and a compound carries its elements' errors in proportion.", "The states at the Fermi level are averaged over about 0.1 eV.", "The formation energy is relative to ω-Zr (lower in r²SCAN than its usual form) and hcp Zn."], "structure": {"cell": {"a": 3.289, "c": 11.32}, "sites": [["Zr", "4e", 0, 0, 0.3439], ["Zn", "2a", 0, 0, 0]], "relaxed_in": "r²SCAN", "before_relaxation": {"source": "a calculated one from the Materials Project", "space_group": "I4/mmm", "cell": {"a": 3.287, "c": 11.34}, "sites": [["Zr", "4e", 0, 0, 0.3439], ["Zn", "2a", 0, 0, 0]]}}, "values": {"formation_energy_eV_per_atom": -0.196, "energy_above_hull_meV_per_atom": 18, "cohesive_energy_eV_per_atom": 4.48, "band_gap_eV": 0.0, "states_at_fermi_level_per_eV_per_atom": 0.94, "unenhanced_sommerfeld_coefficient_mJ_per_K2_per_mol_of_atoms": 2.23, "density_g_per_cm3": 6.72, "volume_Å3_per_atom": 20.4, "magnetic_order": "none", "dimensions_of_bonding": 3, "is_polar": false, "nearest_neighbours_Å": {"Zr–Zn": 2.92}, "neighbours": {"Zr": "4 Zn at 2.92 Å and 9 Zr (4 at 3.15, 4 at 3.29 and 1 at 3.53 Å)", "Zn": "8 Zr at 2.92 Å and 4 Zn at 3.29 Å"}, "lowest_mixture_of_other_formulas": [{"formula": "ZrZn", "space_group": "Pm-3m", "share_of_atoms": 0.667, "formation_energy_eV_per_atom": -0.322, "structure_is_from": "the Materials Project"}, {"formula": "Zr", "share_of_atoms": 0.333}], "energy_above_that_mixture_meV_per_atom": 18}, "notes_on_the_results": {"notes": ["Learned potentials relaxed some other structures of this formula and put them higher, and DFT didn't calculate them. The nearest is in space group R-3m, and is estimated to lie about 175 meV per atom higher.", "The relaxed crystal is itself among the listed phases, one from the Materials Project, and the Materials Project or the COD lists a sample in its space group.", "No lower state came from starting with parallel or opposed spins."]}, "run_times": {"relaxation_and_ground_state": ["r²SCAN single point, 15 runs: from 2 s (3 atoms, 512 k-points, light settings) to 23 s (3 atoms, 512 k-points, spin-polarised, light settings) on 4 vCPUs, summing to 2.8 min.", "r²SCAN relaxation (3 atoms, 800 k-points, 6 steps): 13 s on 4 vCPUs (AMD EPYC).", "r²SCAN relaxation (3 atoms, 3,200 k-points, 7 steps): 34 s on 16 vCPUs (Intel Xeon).", "r²SCAN single point with band energies (3 atoms, 800 k-points, bands at 278 k-points): 7 s on 4 vCPUs (Intel Xeon).", "Together these used 21 vCPU-minutes."]}}